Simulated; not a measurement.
{"formula": "LiPbP3O9", "space_group": "P-1", "property": "electronic permittivity and Born charges", "method": {"name": "HSE06 perturbation theory, with the ions held, on the structure from r²SCAN", "program": "dft", "known_error": "In our tests of HSE06 on 19 crystals without moments, the electronic permittivity was typically 2% from the measured one, and at worst 35% too low."}, "notes": ["The indices and the reflectance, at normal incidence, hold well below the gap and above the vibrations, and the polarisability is by Clausius and Mossotti's relation. A single permittivity is a mean over directions, and the single index and the reflectance follow from the mean electronic permittivity. The principal indices are listed lowest first, and the birefringence is their spread.", "Tensors have x along a and y in the plane of a and b, and a Born tensor is that of the atom at its site's listed position, with a row for each direction of the field. An element's sites are numbered in the structure's order.", "The structure's stability wasn't tested in HSE06.", "The values leave out spin–orbit coupling.", "The remaining notes are on the crystal's structure and ground state.", "The gap in r²SCAN is typically 20 to 30% too narrow, by our tests.", "With spin–orbit coupling a gap in r²SCAN is usually too narrow, so it needn't be nearer the real one than the gap without."], "caution": "Some of these results are doubtful; see the notes after them.", "structure": {"cell": {"a": 6.793, "b": 7.267, "c": 7.432, "alpha": 83.64, "beta": 79.53, "gamma": 82.07}, "sites": [["Li", "2i", 0.04, 0.1739, 0.1724], ["Pb", "2i", 0.4754, 0.7699, 0.8476], ["P", "2i", 0.0857, 0.6132, 0.2163], ["P", "2i", 0.2664, 0.842, 0.4395], ["P", "2i", 0.3489, 0.2808, 0.7719], ["O", "2i", 0.1262, 0.7464, 0.0491], ["O", "2i", 0.1415, 0.4098, 0.2027], ["O", "2i", 0.1494, 0.3517, 0.6924], ["O", "2i", 0.18, 0.6675, 0.3829], ["O", "2i", 0.2047, 0.8498, 0.6417], ["O", "2i", 0.233, 0.0095, 0.3103], ["O", "2i", 0.3243, 0.1138, 0.908], ["O", "2i", 0.4332, 0.4334, 0.8417], ["O", "2i", 0.4922, 0.2255, 0.5839]], "relaxed_in": "r²SCAN", "starting_structure": "a measured one from the Crystallography Open Database"}, "values": {"electronic_permittivity": 2.81, "refractive_index": 1.68, "principal_refractive_indices": [1.658, 1.686, 1.688], "birefringence": 0.03, "reflectance_below_the_gap": 0.064, "electronic_polarisability_Å3_per_formula_unit": 16.0, "electronic_permittivity_tensor": [[2.81, 0.01, 0.04], [0.01, 2.83, -0.02], [0.04, -0.02, 2.79]], "born_charges_e": [{"site": "Li", "mean": 1.22, "tensor": [[1.33, -0.06, -0.02], [-0.06, 1.15, -0.09], [-0.05, -0.08, 1.17]]}, {"site": "Pb", "mean": 3.3, "tensor": [[3.21, 0.12, 0.19], [0.1, 3.75, -0.17], [0.28, -0.28, 2.95]]}, {"site": "P1", "mean": 3.76, "tensor": [[4.28, -0.08, -0.33], [0.1, 3.57, 0.53], [0.32, -0.13, 3.42]]}, {"site": "P2", "mean": 3.58, "tensor": [[3.22, 0.57, 0.29], [-0.09, 3.47, -0.23], [-0.19, 0.54, 4.07]]}, {"site": "P3", "mean": 3.66, "tensor": [[4.18, -0.43, 0.35], [0.05, 3.35, 0.04], [-0.11, 0.27, 3.46]]}, {"site": "O1", "mean": -1.61, "tensor": [[-1.68, -0.18, 0.51], [-0.1, -1.21, 0.25], [0.36, 0.51, -1.93]]}, {"site": "O2", "mean": -1.61, "tensor": [[-1.54, 0.38, 0.09], [0.3, -2.28, -0.15], [0.05, -0.11, -1.0]]}, {"site": "O3", "mean": -1.92, "tensor": [[-3.62, 0.76, 0.15], [0.59, -1.08, 0.04], [0.03, 0.06, -1.07]]}, {"site": "O4", "mean": -1.79, "tensor": [[-1.81, -1.06, -0.87], [-0.79, -1.8, -0.66], [-0.76, -0.71, -1.77]]}, {"site": "O5", "mean": -1.71, "tensor": [[-1.48, 0.03, -0.33], [0.13, -1.0, 0.02], [-0.32, -0.05, -2.66]]}, {"site": "O6", "mean": -1.58, "tensor": [[-1.31, -0.12, 0.05], [-0.06, -1.87, 0.74], [0.18, 0.49, -1.55]]}, {"site": "O7", "mean": -1.77, "tensor": [[-1.29, 0.1, -0.3], [-0.07, -2.38, 0.19], [-0.15, 0.17, -1.64]]}, {"site": "O8", "mean": -1.8, "tensor": [[-1.45, -0.5, -0.34], [-0.59, -2.49, -0.09], [-0.36, -0.21, -1.46]]}, {"site": "O9", "mean": -1.73, "tensor": [[-2.03, 0.47, 0.58], [0.49, -1.18, -0.42], [0.72, -0.49, -1.99]]}]}, "ground_state": {"method": "r²SCAN", "program": "dft", "energy_above_hull_meV_per_atom": 1, "magnetic_order": "none"}, "notes_on_the_results": {"notes": ["Those differ slightly, which adds to the error of any difference between the runs, and can by itself fail a check.", "The field's k-mesh was a little too coarse. So HSE06's response is corrected by two thirds of the change that r²SCAN shows from that mesh to a converged one, since HSE06's electronic permittivity changed by about that share in our tests. Uncorrected, the mean electronic permittivity is 2.80."]}, "run_times": {"this_property": ["HSE06 single point (28 atoms, 8 k-points): 15 s on 16 vCPUs (Intel Xeon).", "HSE06 DFPT permittivity and Born charges with their ground state (28 atoms, 8 k-points): 8.8 min on 16 vCPUs (Intel Xeon).", "r²SCAN DFPT permittivity and Born charges with their ground state (28 atoms, 8 k-points): 63 s on 16 vCPUs (Intel Xeon).", "r²SCAN DFPT permittivity and Born charges with their ground state (28 atoms, 36 k-points, further k-points of its own for the field's response): 23 s on 16 vCPUs (AMD EPYC).", "Together these used 2.8 vCPU-hours."]}}